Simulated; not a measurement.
{"step": "Al(CH2CHCH2)I* → Al(CH2CHCH2)* + I*", "face": "Ni₂Al₃(10-11)", "about": "Part of a network of reactions for the thermal atomic layer deposition of Ni2Al3 on itself. The slab was cut from the crystal at rev-vdW-DF2's lattice (a = 4.023, c = 4.895 Å), and is 8.5 Å thick, with its lowest 56% of atoms held and Al outermost. In rev-vdW-DF2 it had the lowest surface energy of 27 endings of 9 low-index faces that aren't polar, each in its smallest cell, at chemical potentials midway between those of the film's equilibria with its two neighbouring solids. In rev-vdW-DF2's tests of this slab with Cl, CO and an adatom, a finer k-mesh than the energies' moved an energy of adsorption by up to 0.01 eV (0.9%), a wider cell (where the site was the same) by 0.01 eV (0.9%), and more held layers by 0.04 eV (2.9%), where the percentages are of those energies' mean size.", "method": "Plane-wave PAW DFT in our DFT code. rev-vdW-DF2 made the structures and vibrations, from starts that learned potentials proposed, and r²SCAN+rVV10, optB88-vdW and RPBE are single points on those structures. optB88-vdW is close kin to rev-vdW-DF2, so their agreement shows little, and RPBE has no dispersion, so it binds large fragments too weakly. A star marks what is adsorbed. Each fragment is alone in its cell on a clean face, where a film that grows is crowded and rough. Energies are electronic, with no zero-point energy unless they say so. The slab is Al60Ni30, with its lowest 50 atoms held, in a cell of 1.21 nm² by 25 Å, with a dipole correction. Its k-mesh is 2×2 shifted for structures and 3×3 for energies, which are extrapolated from a Gaussian smearing of 0.2 eV. Each energy had a search for lower electronic states. rev-vdW-DF2's also tested for a magnet, and the other methods have spin only where it found one. Wavenumbers are with the slab held still, so by the reduced mass the stretch of a bond to one of its atoms is too low, by up to about half where that atom is much the lighter. Reactants and products are each at their lowest found, and apart, from runs that aren't among those timed here. Atoms count as bonded within 1.22 times the sum of their covalent radii plus 0.1 Å, and hollows of different stacking aren't told apart.", "search": "The learned potential PET-MAD began 18 scans and 40 guesses with the bonds half made, and refined the lowest, which it also tried at 24 other places. Another learned potential climbed from 32 copies of the lowest tops. DFT tried 3 of the lowest paths, and a lower one may exist. Moves between sites and conformers are taken to be faster than the step. One calculator jumped between all these structures, which is the likely cause of any warning on its trajectory's energy.", "known_errors": ["Against 15 barriers of small molecules on Ru, Rh, Ir and NiAl, derived from measurements (three are those of functionals that match molecular beams, one of them RPBE), the mean absolute error was 0.41 eV (46% of the mean size) in rev-vdW-DF2, 0.50 (55%) in r²SCAN+rVV10, 0.35 (39%) in optB88-vdW and 0.16 (18%) in RPBE. On average rev-vdW-DF2 put the 7 from the gas 0.56 eV (77%) too low, the 5 splittings on the surface 0.29 eV (31%) too low and the 3 recombinations 0.28 eV (22%) too high. In rev-vdW-DF2, 29 differences between them of over 0.2 eV (0.87 on average) were 58% off, and 86% had the right sign. So rev-vdW-DF2 missed our pass mark (0.2 eV and 25%, with differences under 50% off and 85% right in sign). RPBE met it. Trends between faces are barely tested. No measured case had a halogen, a precursor or a large ligand, or was on Mo or a silicide.", "In all 26 whole reactions that were checked against tabulated enthalpies (of metal halides, carbonyls and RuO₄), all four methods put the way from the gaseous precursor to the film too far uphill, by a mean 1.6 to 1.9 eV a molecule (47% to 57% of the mean size). Their spread doesn't show this error, and how it's shared among the steps is unknown.", "A random 162 steps were searched again on PET-MAD alone, about three times as hard and from another seed. In rev-vdW-DF2 its top was over 0.1 eV lower (about 14% of a typical barrier) in 24, and that much higher in 11. Only 10 of the lower ones were converged saddles that lead to the products, and those were at most 0.5 eV lower.", "As a test of the program alone, VASP made r²SCAN+rVV10 single points on the same structures for 1099 steps of smaller fragments without spin. Its barriers differed from our DFT code's by a mean 0.004 eV (0.6% of their mean size), and by at most 0.03."], "outcome": "The top is a saddle that was converged on DFT's forces, with a negative curvature along its mode. DFT relaxations from its two sides gave the structures before and after it. Those could stop at 0.05 eV/Å, so either may be a shelf and no true minimum.", "top_above_the_reactants_eV": {"rev-vdW-DF2": 0.16, "r²SCAN+rVV10": 0.15, "optB88-vdW": 0.15, "RPBE": 0.14, "range": "0.02 eV, 13% of their mean size (0.01 eV without RPBE)"}, "reaction_energy_eV": {"rev-vdW-DF2": -0.05, "r²SCAN+rVV10": -0.01, "optB88-vdW": -0.06, "RPBE": -0.13, "range": "0.12 eV, of values near zero (0.05 eV without RPBE)", "signs": "too near zero to tell"}, "rates": {"about": "By transition-state theory, at kT/h over the highest in free energy of the top and the two sides, with no tunnelling, diffusion or count of equivalent paths. Where two fragments meet, a constant is per site, and is to be multiplied by both coverages. The adsorbate's atoms vibrate harmonically on a rigid slab, with imaginary modes and those under 50 cm⁻¹ raised to that, which understates the entropy of what is loosely bound.", "°C": [200, 300, 400], "forward": {"rev-vdW-DF2_zero_point_change_to_the_top_eV": -0.01, "rev-vdW-DF2_prefactor_over_the_top_at_300_°C_per_s": "1.6e+12", "log10_rate_constant_per_s": {"rev-vdW-DF2": [10.6, 10.9, 11.1], "r²SCAN+rVV10": [10.7, 10.9, 11.1], "optB88-vdW": [10.6, 10.9, 11.1], "RPBE": [10.8, 11.0, 11.2], "range": [0.2, 0.1, 0.1], "range_without_RPBE": [0.1, 0.0, 0.0]}}, "backward": {"rev-vdW-DF2_zero_point_change_to_the_top_eV": 0.0, "rev-vdW-DF2_prefactor_over_the_top_at_300_°C_per_s": "1.2e+12", "log10_rate_constant_per_s": {"rev-vdW-DF2": [9.8, 10.2, 10.5], "r²SCAN+rVV10": [10.4, 10.7, 10.9], "optB88-vdW": [9.8, 10.2, 10.5], "RPBE": [9.2, 9.7, 10.1], "range": [1.2, 1.0, 0.8], "range_without_RPBE": [0.6, 0.5, 0.4]}}}, "in_rev-vdW-DF2": {"apart": {"Al(CH2CHCH2)I*": "Al to 4 Al; C to 1 Al (×2); I to 1 Al", "Al(CH2CHCH2)*": "Al to 4 Al; C to 1 Al (×2)", "I*": "I to 2 Al"}, "along_the_path": {"before": {"eV_against_the_top_on_the_structures_mesh": -0.14, "parting_Al1–I10_Å": 2.85, "bonded": "Al to 4 Al; C to 1 Al (×2); I to 1 Al"}, "top": {"eV_against_the_top_on_the_structures_mesh": 0.0, "parting_Al1–I10_Å": 4.0, "bonded": "Al to 4 Al; C to 1 Al (×2); I to 1 Al"}, "after": {"eV_against_the_top_on_the_structures_mesh": -0.08, "parting_Al1–I10_Å": 4.38, "bonded": "Al to 4 Al; C to 1 Al (×2); I to 2 Al"}}, "at_the_top": {"bonds_to_the_slab_Å": {"Al1–Al(s)": [2.61, 2.69, 2.69, 2.72], "C2–Al(s)": [2.04], "C5–Al(s)": [2.21], "I10–Al(s)": [2.65]}, "own_bonds_Å": {"Al1–C5": 2.38, "C2–C5": 1.53, "Al1–C7": 1.97, "C5–C7": 1.52}, "bader_charge_e": -1.8, "bader_charges_e": {"Al1": 0.72, "C2": -0.61, "C5": -0.59, "C7": -0.62, "I10": -0.71}, "work_function_eV": {"clean": 3.87, "with_it": 4.23}, "largest_move_of_a_slab_atom_Å": 0.49, "wavenumbers_cm-1": "12i 32 96 112 140 142 153 216 239 291 356 518 582 602 613 797 890 931 987 1024 1043 1155 1242 1353 1381 2879 2882 2924 2986 3053", "structure_Å": "Al1 0.00 0.00 1.88; C2 -0.21 -3.49 2.17; H3 0.85 -3.34 2.42; H4 -0.61 -4.19 2.93; C5 -0.94 -2.16 2.27; H6 -2.04 -2.29 2.29; C7 -0.50 -1.20 3.36; H8 -1.30 -0.82 4.00; H9 0.34 -1.58 3.96; I10 3.45 1.85 2.73; Al(s) 1.69 -0.94 0.00; Al(s) -1.73 1.08 0.13; Al(s) 0.98 1.71 0.00; Al(s) -1.05 -1.62 0.12; Al(s) -0.28 -4.33 0.31; Al(s) 3.79 2.47 0.18"}}, "run_times": ["a search for a fragment's poses with the learned potential PET-MAD (100 atoms): 822 s on 16 vCPUs (AMD EPYC).", "a search for a step's saddles with the learned potential PET-MAD (100 atoms): 988 s on 16 vCPUs (AMD EPYC).", "rev-vdW-DF2 search for a saddle and its ends in our DFT code, with the learned potential PET-MAD choosing the steps, 2 runs (100 atoms): 410 to 2,503 s each on 16 vCPUs (AMD EPYC, Intel Xeon).", "rev-vdW-DF2 relaxation of a slab in our DFT code (90 atoms): 31 s on 16 vCPUs (AMD EPYC).", "rev-vdW-DF2 single point on a slab in our DFT code, with a search for lower electronic states, 3 runs (90 to 100 atoms): 43 to 650 s each on 16 vCPUs (Intel Xeon).", "r²SCAN+rVV10 single point on a slab in our DFT code, with a search for lower electronic states, 2 runs (90 to 100 atoms): 135 s each on 16 vCPUs (AMD EPYC).", "optB88-vdW single point on a slab in our DFT code, with a search for lower electronic states, 2 runs (90 to 100 atoms): 32 to 66 s each on 16 vCPUs (AMD EPYC, Intel Xeon).", "RPBE single point on a slab in our DFT code, with a search for lower electronic states, 2 runs (90 to 100 atoms): 42 to 99 s each on 16 vCPUs (AMD EPYC, Intel Xeon).", "searches for saddles and their ends with a learned potential, and not DFT (100 atoms): 31 s on one shared H100.", "rev-vdW-DF2 force constants of an adsorbate by finite differences in our DFT code, 2 runs (100 atoms): 570 to 1,158 s each on 16 vCPUs (Intel Xeon)."]}